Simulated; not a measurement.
{"formula": "Ni(AsF6)2", "space_group": "P-1", "property": "relaxed structure and formation energy", "method": {"name": "r²SCAN+U+rVV10 (U = 2.4 eV on Ni)", "program": "dft", "known_error": "On oxides and halides with a U in our tests, it missed measured formation enthalpies by 0.03 eV per atom and volumes by 2% on average; but in 131 F-rich crystals, r²SCAN+rVV10, mostly without a U, made every volume smaller than the measured one, by 6% on average. Its competing phases and elements may have used any of our builds. Put on one zero, their energies agreed within 0.13 meV per atom in nine of ten, but about one magnetic run in fifty ended in another state."}, "notes": ["A learned potential took the relaxation's first steps, and DFT finished it. No distortion of lower symmetry was looked for, except any that an order of spins or orbitals brings, so the crystal may be unstable against one.", "The hull is built from a list of measured and predicted phases of these elements, in the same method. Most of those were relaxed by a learned potential and then loosely by DFT, which in a few left the potential's cell as it was.", "The energies of the metals with a U, and of O₂, F₂ and Cl₂, each have a shift that is fitted to measured formation enthalpies.", "In our tests on fluorides of Cr and Co, the method favoured the metal's higher valence by about 0.2 eV per metal atom, which bears on the energy above the hull.", "A label such as F1 counts that element's sites, in the structure's order.", "The formation energy is relative to Ni's fitted energy, grey As and F₂'s fitted energy.", "Our list of phases has no other structure of this formula, so none was compared.", "Its gap is called direct or indirect in the zone of the magnetic cell, which is twice as large as the crystal's primitive cell and folds its bands.", "In our tests on five chlorides and bromides, the gap in r²SCAN with a U was up to 1.5 eV too narrow. We have tested no fluoride, whose gap may be several eV too narrow.", "r²SCAN+U+rVV10 can choose the wrong magnetic order, or give one to a crystal that really has none."], "structure": {"cell": {"a": 4.777, "b": 5.158, "c": 8.312, "alpha": 74.61, "beta": 89.84, "gamma": 62.49}, "sites": [["Ni", "1a", 0, 0, 0], ["As", "2i", 0.2601, 0.5067, 0.74], ["F", "2i", 0.0217, 0.2721, 0.4294], ["F", "2i", 0.0029, 0.7228, 0.8686], ["F", "2i", 0.0742, 0.2683, 0.7992], ["F", "2i", 0.4378, 0.7307, 0.7144], ["F", "2i", 0.4745, 0.7354, 0.0632], ["F", "2i", 0.4832, 0.7376, 0.3578]], "relaxed_in": "r²SCAN+U+rVV10 (U = 2.4 eV on Ni)", "before_relaxation": {"source": "a guess, made by putting other elements into another crystal's structure, and relaxing or resizing it with learned potentials", "space_group": "P-1", "cell": {"a": 4.942, "b": 5.198, "c": 8.819, "alpha": 74.92, "beta": 89.91, "gamma": 62.04}, "sites": [["Ni", "1a", 0, 0, 0], ["As", "2i", 0.2681, 0.4947, 0.7577], ["F", "2i", 0.0067, 0.2868, 0.4028], ["F", "2i", 0.0194, 0.7126, 0.88], ["F", "2i", 0.0833, 0.2624, 0.8155], ["F", "2i", 0.4401, 0.7176, 0.7326], ["F", "2i", 0.468, 0.7464, 0.0582], ["F", "2i", 0.4853, 0.7491, 0.3371]]}}, "values": {"formation_energy_eV_per_atom": -2.286, "energy_above_hull_meV_per_atom": 0, "band_gap_eV": 5.13, "gap_is_direct": true, "least_direct_gap_eV": 5.13, "density_g_per_cm3": 4.18, "volume_Å3_per_atom": 11.56, "magnetic_order": "antiferromagnetic", "kind_of_order_is_decided_in_this_method": true, "net_moment_μB_per_formula_unit": 0.0, "dimensions_of_bonding": 2, "is_polar": false, "nearest_neighbours_Å": {"As–F": 1.68, "Ni–F": 2.01}, "neighbours": {"Ni": "6 F at 2.01 Å [NiF₆ octahedron]", "As": "6 F at 1.68 to 1.82 Å [AsF₆ octahedron, angles 85 to 96°]", "F1, F4 and F6": "1 As at 1.68 to 1.70 Å", "F2, F3 and F5": "1 As at 1.80 to 1.82 Å and 1 Ni at 2.01 Å (As–F–Ni 135 to 143°)"}, "lowest_mixture_of_other_formulas": [{"formula": "AsF5", "space_group": "P6_3/mmc", "share_of_atoms": 0.8, "formation_energy_eV_per_atom": -2.223, "structure_is_from": "the Materials Project"}, {"formula": "NiF2", "space_group": "P4_2/mnm", "share_of_atoms": 0.2, "formation_energy_eV_per_atom": -2.294, "structure_is_from": "the Materials Project"}], "energy_above_that_mixture_meV_per_atom": -49}, "notes_on_the_results": {"notes": ["The lowest orders that were compared lie within 1 meV per magnetic atom of each other, so in this method the crystal would order only below about 10 K, if at all, unless other pairs of spins couple more strongly.", "Through its 6 F, Ni shares corners with 6 As. Through its 6 F, As shares corners with 3 Ni.", "The strongest bonds, judged by their lengths, form layers, and the shortest contact between those is F–F at 2.82 Å.", "Occupations of the d shells' natural orbitals, out of 1 for each spin, with U = 2.4 eV on Ni: Ni, majority 1.00 × 3, 0.99 × 2 and minority 1.00 × 3, 0.09 × 2."]}, "run_times": {"relaxation_and_ground_state": ["The learned potential PET-OMat, first guess at the structure, which DFT may not use (15 atoms): 15 s on 4 vCPUs (AMD EPYC).", "r²SCAN+U+rVV10 single point, 8 runs (spin-polarised): from 7 s (30 atoms, 16 k-points, light settings) to 10 s (15 atoms, 60 k-points) on 16 vCPUs (AMD EPYC), summing to 63 s.", "r²SCAN+U+rVV10 single point, 2 runs (15 atoms, 32 k-points, light settings): 12 s and 12 s (spin-polarised) on 4 vCPUs (AMD EPYC).", "r²SCAN+U+rVV10 relaxation, 5 runs (spin-polarised): from 14 s (15 atoms, 60 k-points, 2 steps) to 38 s (30 atoms, 128 k-points, 2 steps) on 16 vCPUs (AMD EPYC), summing to 2.2 min.", "r²SCAN+U+rVV10 single point with band energies, 2 runs (30 atoms, 128 k-points, spin-polarised): 52 s (bands at 66 k-points) and 60 s (bands at 108 k-points) on 16 vCPUs (AMD EPYC).", "Together these used 85 vCPU-minutes."]}}